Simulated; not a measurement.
{"formula": "AgMg2AlSe4", "space_group": "I-42m", "property": "point defect", "of": {"defect": "Cr on Mg's site"}, "method": {"name": "r²SCAN+rVV10 supercell at one k-point, searched from several starting structures in PBEsol, corrected for its size, and set against HSE06's band edges", "program": "VASP 6.6.1, with our DFT code for the band edges and the permittivity, and pydefect 0.10.1 for the correction", "known_error": "Twenty-nine levels of Ti to Cu, nearly all in tetrahedral semiconductors, were 0.2 eV from measured ones on average, but both in gaps of over 3.5 eV were 0.8 too high; formation energies were 0.5 eV off for Schottky and Frenkel pairs, nearly all in halides, and a like calculation of neutral oxygen vacancies was 0.8 eV off."}, "notes": ["Charges from +4 to −2 were calculated, in a supercell of 48 atoms whose images lie 11.0 Å apart. There, at one mean-value k-point, away from Γ, VASP relaxed 32 defect structures with PBEsol, and then, with r²SCAN+rVV10, the best at each charge that the defect held. A relaxation stops, often at its first step in the second functional, once it is predicted to gain under 4 meV more in the first or 8 meV in the second, and that gain is counted. One that runs out of steps may have up to 50 meV left. The size correction (after Kumagai and Oba) uses a static permittivity of 7.2 to 7.4 by axis.", "The remaining notes are on the crystal's structure and ground state.", "r²SCAN+rVV10 puts Cu's and Ag's filled d levels too high, so such a compound's gap is typically 0.6 to 1.1 eV too narrow, and can close."], "caution": "Some of these results are doubtful; see the notes after them.", "values": {"host_band_gap_eV": 2.91, "stable_charges": [2, 1, 0, -1], "transition_levels": [{"charges": "+2/+1", "above_valence_band_eV": 0.03, "below_conduction_band_eV": 2.88}, {"charges": "+1/0", "above_valence_band_eV": 0.9, "below_conduction_band_eV": 2.01}, {"charges": "0/-1", "above_valence_band_eV": 2.35, "below_conduction_band_eV": 0.55}], "formation_energy_with_fermi_level_at_valence_band_top_eV": {"+2": 0.27, "+1": 0.3, "0": 1.2, "-1": 3.55}, "formation_energy_with_fermi_level_in_mid_gap_eV": 1.2, "growth_for_these_energies": {"favours_the_defect": "most", "chemical_potentials_from_elements_at_0_K_eV": {"Cr": -1.27, "Mg": -2.36}, "in_equilibrium_with": ["the phases into which the crystal would decompose, in its place", "elemental Ag", "solid MgSe from the Materials Project", "solid AgAlSe₂ from the Materials Project", "solid MgAl₂Se₄ (structure by analogy)", "solid AgAlCr₄Se₈ (structure by analogy)"]}, "unpaired_electrons": {"+2": 2, "+1": 3, "0": 4, "-1": 5}, "capture_of_a_carrier": {"charge_before": 1, "captures": "electron", "zero_phonon_line_eV": 2.01, "relaxation_energy_eV": 0.31, "mean_phonon_energy_meV": 30, "huang_rhys_factor": 10.5, "classical_barrier_to_nonradiative_capture_eV": 2.28, "emission_peak_if_radiative_eV": 1.7, "emission_width_at_300_K_eV": 0.32}}, "structure": {"cell": {"a": 5.972, "c": 11.287}, "sites": [["Ag", "2a", 0, 0, 0], ["Mg", "4d", 0, 0.5, 0.25], ["Al", "2b", 0, 0, 0.5], ["Se", "8i", 0.2305, 0.2305, 0.3775]], "relaxed_in": "r²SCAN+rVV10", "starting_structure": "a calculated one from the Alexandria database"}, "ground_state": {"method": "r²SCAN+rVV10", "program": "our DFT code", "energy_above_hull_meV_per_atom": 10, "magnetic_order": "none"}, "notes_on_the_results": {"notes": ["Aligned by the mean electrostatic potential, HSE06's valence-band top lies 0.43 eV below r²SCAN+rVV10's, and its conduction-band bottom 0.12 eV above r²SCAN+rVV10's, whose gap is 2.35 eV with the supercell's settings. Unless it is said below, a deep level stays put while those edges move, so its depth changes by that edge's shift.", "At a charge of +2, with two unpaired electrons and 77% of the atoms' spin on one Cr, it has 4 Se at 2.40 Å, where Mg had 4 Se at 2.56 Å. At a charge of +1, with three unpaired electrons and 89% of the atoms' spin on one Cr, it has 4 Se at 2.47 Å, where Mg had 4 Se at 2.56 Å. At a charge of 0, with four unpaired electrons and 96% of the atoms' spin on one Cr, it has 4 Se at 2.54 Å, where Mg had 4 Se at 2.56 Å. At a charge of −1, with five unpaired electrons and 96% of the atoms' spin on one Cr, it has 4 Se at 2.57 to 2.60 Å, where Mg had 4 Se at 2.56 Å.", "These energies put the crystal 10 meV per atom above its competing phases of other formulas, which is within the functional's error, so it is taken as level with them, which narrows the chemical potentials' range or fixes them.", "At a charge of +1 the defect can capture an electron from the conduction-band bottom, which frees 2.01 eV. The atoms then move, by 2.7 amu^½ Å in mass-weighted distance, and give 0.31 eV to phonons, so the emission peaks at 1.70 eV. Of that relaxation, 0.11 eV is the correction for the cell's size, mostly for the ions' polarisation beyond it. The motion and its forces are only those within the cell. By the forces that set off that motion, the phonons' mean energy is 30 meV, and so the Huang–Rhys factor is 11. That makes the band 0.23 eV wide at half its height in the cold, and 0.32 eV at 300 K. The two states' parabolas cross 2.3 eV up, which is the classical barrier to capture without light. Any error in HSE06's gap passes into these energies. Stiff modes rule the phonons' mean energy, so the Huang–Rhys factor is a lower bound. This isn't the light of a transition within Cr's own d or f shells, which wasn't calculated. In our tests in GaN, this method's emission peaks were 0.15 to 0.9 eV too low.", "Where Cr has a partly filled d or f shell, its levels are less sure, since r²SCAN misplaces such a shell. That near the valence-band top, and at so high a charge, (+2/+1) may not lie in the gap at all, given the error of the correction for the cell's size.", "With the Fermi level at the valence-band top, the formation energy is 2.65 eV at a charge of +4. By these runs that charge is never stable, and in a larger cell the defect may not keep it.", "The level (+2/+1) lies inside r²SCAN's own valence band, and would leave the gap if it moved with that edge to HSE06's. Only the nearest neighbours are listed, so longer bonds may be left out. HSE06 often makes so wide a gap too narrow, by a few tenths of an eV or, in the widest, by over 2 eV, so levels may lie further from one edge or both than is given, and one just inside the true gap may be missed. The edges' error also passes into the formation energies of charged states, and of those with a shallow or localised carrier."]}, "run_times": {"this_property": ["Our DFT code, r²SCAN single point, 2 runs (8 atoms): 6 s (75 k-points) and 15 s (200 k-points) on 4 vCPUs (Intel Xeon).", "Our DFT code, r²SCAN single point with band energies, 3 runs (8 atoms): from 6 s (75 k-points, bands at 10 k-points) to 13 s (75 k-points, bands at 50 k-points) on 4 vCPUs (Intel Xeon), summing to 28 s.", "Our DFT code, HSE06 single point with band energies (8 atoms, 75 k-points, bands at 1 k-point): 47 s on 16 vCPUs (AMD EPYC).", "Our DFT code, r²SCAN DFPT Γ-point phonons, permittivity and Born charges with their ground state (8 atoms, 75 k-points, further k-points of its own for the field's response): 67 s on 4 vCPUs (Intel Xeon 6975P-C).", "pydefect, finite-size charge corrections, 35 runs: 2 to 4 s each on 4 vCPUs (AMD EPYC), summing to 92 s.", "Its runs, timed or not, include those on the perfect crystal, and any on an element, but not those behind its hull of competing phases."]}}